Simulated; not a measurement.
{"formula": "Ta5Ru6In", "space_group": "P2/m", "property": "optical response and colour of a metal", "method": {"name": "r²SCAN", "program": "dft", "known_error": "In our tests on 21 metals, its reflectance near 633 nm missed the measured one by 4 percentage points in the median, but by 19 to 28 in copper, TiN and AuAl₂, and in an earlier test by 38 in VN."}, "notes": ["The spectrum is that of independent particles, without local fields or spin–orbit coupling. The free electrons' damping isn't calculated, but taken as 0.1 eV. The transitions between bands are smeared by 0.1 eV, and their lifetimes, which would smooth peaks and dips, are left out.", "A reflectance is a flat surface's at normal incidence, and the colour is that of its mirror reflection in daylight. They and ε are means over polarisations. The film is free-standing and has that mean ε, and the sunlight is AM1.5G. The sphere is far smaller than the wavelength, and a value for a range is a mean over photon energy. The dip is the lowest clear local minimum from 390 to 750 nm, and its place is only rough.", "The lowest plasmon is taken as the first energy at which ε₁ rises through zero with an ε₂ under 2, or under 5 if that zero is sharp. The strongest peak of energy loss can lie far higher. Over 8 eV ε₁ often grazes zero, so the plasmon can be many eV wide, and another zero could have counted. Its energy hasn't been tested against measurement."], "values": {"unscreened_plasma_energy_of_free_electrons_eV": 3.41, "least_unscreened_plasma_energy_over_polarisations_eV": 2.66, "polarisation_of_plasmon_and_onset": "in the direction in which the crystal conducts best", "lowest_plasmon_eV": 23.08, "interband_onset_eV": null, "reflectance_percent": {"450 nm": 55, "550 nm": 54, "633 nm": 52, "650 nm": 52}, "permittivity_at_633_nm": {"ε1": 15, "ε2": 25}, "dip_in_reflectance": {"wavelength_nm": 690, "reflectance_percent": 51}, "interband_ε2": {"0.5 eV": 70, "0.75 eV": 39, "1 eV": 27, "1.25 eV": 24, "1.5 eV": 26, "2 eV": 26, "3 eV": 28, "5 eV": 15}, "colour_CIELAB": {"L*": 78, "a*": 0, "b*": -1, "C*": 1}, "sunlight_absorbed_by_an_opaque_piece_percent": 44, "daylight_through_a_10_nm_film_percent": 16, "width_of_hyperbolic_range_eV": 0.0, "absorption_of_a_small_sphere_in_water_um2_per_um3": {"400 to 700 nm": 7.6, "700 to 1350 nm": 4.3}, "mean_interband_ε2_from_800_to_2500_nm": 34}, "structure": {"cell": {"a": 4.547, "b": 6.146, "c": 6.986, "beta": 103.6}, "sites": [["Ta", "1a", 0, 0, 0], ["Ta", "2m", 0.3198, 0, 0.6711], ["Ta", "2n", 0.3221, 0.5, 0.673], ["Ru", "2j", 0.5, 0.245, 0], ["Ru", "4o", 0.1896, 0.2503, 0.3468], ["In", "1b", 0, 0.5, 0]], "relaxed_in": "r²SCAN", "starting_structure": "a calculated one from the Alexandria database"}, "ground_state": {"method": "r²SCAN", "program": "dft", "energy_above_hull_meV_per_atom": 60, "magnetic_order": "none"}, "notes_on_the_results": {"notes": ["The free electrons' plasma energy is 3.41 eV (4.5 at 40° from a, 2.7 along b and 2.7 at 26° from c). The plasmon is given for light polarised in the direction in which the crystal conducts best. That polarisation's ε₁ first rises through zero at 1.33 eV, but with an ε₂ of 18 that is too damped to count as a plasmon. The lowest zero that is sharp, or has little loss, is the plasmon at 23.08 eV.", "For light polarised in the direction in which the crystal conducts best, the ε₂ of the transitions between bands is already over 1 at 0.3 eV, the lowest energy that is looked at, so no onset is given. A clear window, in which it stays under 1 just above the plasmon, is looked for only where the plasmon lies under 5 eV.", "At 633 nm, by axis, ε is 13 + 18i at 43° from c, 15 + 27i at 29° from a and 15 + 32i along b. Depending on the polarisation, the reflectance runs from 46 to 57%, a contrast of 11 points.", "The absorption of a small sphere of it in water has no strong, clear peak between 0.5 and 5 eV, but rises to 36 μm² per μm³ by 5 eV. The sphere's plasmon needs ε₁ near −3.5 and a small ε₂.", "From 0.65 eV to 1.33 eV, ε₁ is negative for one polarisation and positive for another, and that is the widest of several such stretches. But to count as hyperbolic it has to be larger in size than ε₂ in both, and no such range is 0.05 eV wide. Within that stretch it comes nearest at 1.04 eV, where ε is −16 + 26i at 46° from a and 17 + 28i along b."]}, "run_times": {"this_property": ["r²SCAN single point with independent-particle optics (12 atoms, 320 k-points, 160-point k-mesh for the optics, 202 bands, k·p interpolation between the k-points): 61 s on 16 vCPUs (AMD EPYC)."]}}